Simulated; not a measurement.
{"formula": "La2Ir5Zn5", "space_group": "Pmmm", "property": "Bader charges", "method": {"name": "r²SCAN, with Bader's analysis of the density", "program": "our DFT code", "known_error": "In our tests on over 100 crystals, our DFT code's and VASP's mean charges of an element differed by 0.01 e in the median, and by about 0.3 e at most, in perchlorates, where our DFT code's match a calculation with all the electrons."}, "notes": ["Sites are numbered by element in the order of the structure's list, and are given only where an element's atoms differ by 0.05 e or more.", "A Bader charge is not an oxidation state: in a salt it's usually smaller, and in an alloy it also counts how the atoms share the space.", "Our own script averages the atoms' charges, and gives any maximum of the density on a bond between two like atoms of a non-metal or metalloid to those atoms.", "Electrons between the atoms, as in an electride, count as an atom's unless the density has a maximum there.", "The values leave out spin–orbit coupling."], "structure": {"cell": {"a": 4.036, "b": 5.591, "c": 9.209}, "sites": [["La", "1a", 0, 0, 0], ["La", "1g", 0, 0.5, 0.5], ["Ir", "1d", 0.5, 0, 0.5], ["Ir", "4v", 0.5, 0.255, 0.2498], ["Zn", "1f", 0.5, 0.5, 0], ["Zn", "2q", 0, 0, 0.3312], ["Zn", "2r", 0, 0.5, 0.168]], "relaxed_in": "r²SCAN", "starting_structure": "a calculated one from the Alexandria database"}, "values": {"mean_charges_e": {"La": 1.65, "Ir": -0.9, "Zn": 0.24}, "charges_of_unlike_sites_e": {"La1": 1.62, "La2": 1.68, "Ir1": -0.75, "Ir2": -0.93, "Zn1": 0.14, "Zn2": 0.34, "Zn3": 0.18}, "mean_basin_volumes_Å3": {"La": 20.4, "Ir": 21.0, "Zn": 12.4}}, "ground_state": {"method": "r²SCAN", "program": "our DFT code", "energy_above_hull_meV_per_atom": 26, "magnetic_order": "none"}, "run_times": {"this_property": ["Our DFT code, r²SCAN single point with Bader charges (12 atoms, 432 k-points): 21 s on 16 vCPUs (Intel Xeon)."]}}